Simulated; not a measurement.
{"formula": "Ga2S3", "space_group": "Imm2", "property": "point defect", "of": {"defect": "S vacancy", "site": ["S", "2a", 0, 0, 0.2434]}, "method": {"name": "HSE06 supercell at one k-point, with the atoms held where r²SCAN left them after a search in PBEsol, and corrected for its size", "program": "VASP 6.6.1, with our DFT code for the band gap and the permittivities, and pydefect 0.10.1 for the correction", "known_error": "Seven anion vacancies' levels were 0.5 eV from measured ones on average."}, "notes": ["The remaining notes are on the crystal's structure and ground state.", "The gap in r²SCAN is typically 20 to 30% too narrow, by our tests."], "caution": "Some of these results are doubtful; see the notes after them.", "structure": {"cell": {"a": 3.677, "b": 11.139, "c": 5.365}, "sites": [["Ga", "4d", 0, 0.1592, 0], ["S", "2a", 0, 0, 0.2434], ["S", "4d", 0, 0.3337, 0.236]], "relaxed_in": "r²SCAN", "starting_structure": "a calculated one from the Alexandria database"}, "values": {"host_band_gap_eV": 2.58, "stable_charges": [2, 0, -2], "further_charges_may_be_stable": true, "transition_levels": [{"charges": "+2/0", "above_valence_band_eV": 0.15, "below_conduction_band_eV": 2.43}, {"charges": "0/-2", "above_valence_band_eV": 2.15, "below_conduction_band_eV": 0.43}]}, "ground_state": {"method": "r²SCAN", "program": "our DFT code", "energy_above_hull_meV_per_atom": 0, "magnetic_order": "none"}, "notes_on_the_results": {"notes": ["Charges from +2 to −2 were calculated, in a supercell of 50 atoms whose images lie 11.1 Å apart. There, at one mean-value k-point, away from Γ, VASP relaxed 14 defect structures with PBEsol, and then, with r²SCAN, the best at each charge that the defect held. A relaxation stops, often at its first step in the second functional, once it is predicted to gain under 4 meV more in the first or 8 meV in the second, and that gain is counted. One that runs out of steps may have up to 50 meV left. The size correction (after Kumagai and Oba) uses a static permittivity of 7.8 to 11.1 by axis. Of two sites it is on the one that is lowest at a charge of +2, by 0.75 eV in PBEsol. Its other charges were started only there, and on another site its levels may differ.", "VASP then ran HSE06 on five of the defect's structures and on the perfect cell, with the atoms held. Those are the states that were stable in r²SCAN or might become so, and the hybrid hasn't tested any other charge. The valence-band top is the perfect cell's highest level, moved by r²SCAN's step from its k-point to the true top, and the gap of 2.6 eV is HSE06's by our DFT code.", "As the Fermi level rises through the gap, the defect's charge goes from +2 to 0, then −2. (+2/0) lies 0.15 eV above the valence-band top and 2.43 eV below the conduction-band bottom. It takes more than one electron at once (negative U), and there the charge +1 lies 1.20 eV higher. (0/−2) lies 2.15 eV above the valence-band top and 0.43 eV below the conduction-band bottom. It takes more than one electron at once, but there the charge −1 lies 0.02 eV higher, so near that a negative U isn't shown.", "Counting from the valence-band top, the study from r²SCAN's energies, in the same gap, has (+2/0) at 0.07 eV; (0/−1) at 2.05 eV; (−1/−2) at 2.14 eV.", "At a charge of +2, its 2 nearest Ga (at first 2.20 Å away) move about 0.85 Å outwards. At a charge of 0, its 2 nearest Ga (at first 2.20 Å away) move about 0.35 Å inwards. At a charge of −2, its 2 nearest Ga (at first 2.20 Å away) move about 0.5 Å inwards.", "That near the valence-band top, and at so high a charge, (+2/0) may not lie in the gap at all, given the error of the correction for the cell's size.", "HSE06 often makes so wide a gap too narrow, by a few tenths of an eV or, in the widest, by over 2 eV, so levels may lie further from one edge or both than is given, and one just inside the true gap may be missed.", "Another form of this crystal is 3 meV per atom lower, so this one may be unstable to a distortion that this supercell can't hold."]}, "run_times": {"this_property": ["Our DFT code, r²SCAN single point (5 atoms, 72 k-points): 5 s on 4 vCPUs (AMD EPYC).", "Our DFT code, HSE06 single point with band energies (5 atoms, 72 k-points, bands at 2 k-points): 21 s on 16 vCPUs (AMD EPYC).", "Our DFT code, r²SCAN single point with band energies (5 atoms, 243 k-points, bands at 4 k-points): 7 s on 4 vCPUs (AMD EPYC).", "Our DFT code, r²SCAN DFPT Γ-point phonons, permittivity and Born charges with their ground state (5 atoms, 128 k-points, further k-points of its own for the field's response): 19 s on 16 vCPUs (AMD EPYC).", "pydefect, finite-size charge corrections, 19 runs: 2 to 3 s each on 4 vCPUs, summing to 44 s.", "Its runs, timed or not, include those on the perfect crystal, and the semilocal search for the defect's structures."]}}